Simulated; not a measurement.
{"formula": "Ni3Sn", "space_group": "Pm-3m", "property": "optical response and colour of a metal", "method": {"name": "r²SCAN", "program": "dft", "known_error": "In our tests on 21 metals, its reflectance near 633 nm missed the measured one by 4 percentage points in the median, but by 19 to 28 in copper, TiN and AuAl₂, and in an earlier test by 38 in VN."}, "notes": ["The spectrum is that of independent particles, without local fields or spin–orbit coupling. The free electrons' damping isn't calculated, but taken as 0.1 eV. The transitions between bands are smeared by 0.1 eV, and their lifetimes, which would smooth peaks and dips, are left out.", "A reflectance is a flat surface's at normal incidence, and the colour is that of its mirror reflection in daylight. They and ε are means over polarisations. The film is free-standing and has that mean ε, and the sunlight is AM1.5G. The sphere is far smaller than the wavelength, and a value for a range is a mean over photon energy.", "The lowest plasmon is taken as the first energy at which ε₁ rises through zero with an ε₂ under 2, or under 5 if that zero is sharp. The strongest peak of energy loss can lie far higher. Over 8 eV ε₁ often grazes zero, so the plasmon can be many eV wide, and another zero could have counted. Its energy hasn't been tested against measurement."], "values": {"unscreened_plasma_energy_of_free_electrons_eV": 1.82, "lowest_plasmon_eV": 16.66, "interband_onset_eV": null, "reflectance_percent": {"450 nm": 47, "550 nm": 65, "633 nm": 71, "650 nm": 71}, "permittivity_at_633_nm": {"ε1": -15, "ε2": 19}, "interband_ε2": {"0.5 eV": 41, "0.75 eV": 87, "1 eV": 93, "1.25 eV": 65, "1.5 eV": 41, "2 eV": 18, "3 eV": 8.7, "5 eV": 8.6}, "plasmonic_quality_−ε1/ε2_at_633_nm": 0.78, "colour_CIELAB": {"L*": 84, "a*": 0, "b*": 15, "C*": 15}, "sunlight_absorbed_by_an_opaque_piece_percent": 33, "daylight_through_a_10_nm_film_percent": 29, "absorption_of_a_small_sphere_in_water_um2_per_um3": {"400 to 700 nm": 22, "700 to 1350 nm": 2.7}, "mean_interband_ε2_from_800_to_2500_nm": 71}, "structure": {"cell": {"a": 3.688}, "sites": [["Ni", "3c", 0, 0.5, 0.5], ["Sn", "1a", 0, 0, 0]], "relaxed_in": "r²SCAN", "starting_structure": "a measured one from the Crystallography Open Database"}, "ground_state": {"method": "r²SCAN", "program": "dft", "energy_above_hull_meV_per_atom": 6, "magnetic_order": "none"}, "notes_on_the_results": {"notes": ["The mean ε₁ first rises through zero at 0.17 eV, but with an ε₂ of 62 that is too damped to count as a plasmon. The lowest zero that is sharp, or has little loss, is the plasmon at 16.66 eV.", "Up to 8 eV, the mean ε₂ of the transitions between bands has local peaks of 107 at 0.9 eV, 11 at 3.8 eV and 9.1 at 5.5 eV. It is already over 1 at 0.3 eV, the lowest energy that is looked at, so no onset is given. A clear window, in which it stays under 1 just above the plasmon, is looked for only where the plasmon lies under 5 eV.", "Between 0.5 and 5 eV, a small sphere of it in water absorbs with its most prominent peak at 4.20 eV, where its cross-section for each volume is 48 μm² per μm³ and ε is 0.09 + 7.6i. The sphere's plasmon needs ε₁ near −3.5 and a small ε₂."]}, "run_times": {"this_property": ["r²SCAN single point with independent-particle optics (4 atoms, 1,372 k-points, 32 empty bands): 2.1 min on 4 vCPUs (Intel Xeon)."]}}